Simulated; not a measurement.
{"formula": "Ac2FeSnO6", "space_group": "P2_1/c", "property": "relaxed structure and formation energy", "method": {"name": "r²SCAN+U (U = 2.5 eV on Fe)", "program": "dft", "known_error": "On oxides and halides with a U in our tests, it missed measured formation enthalpies by 0.03 eV per atom and volumes by 1% on average."}, "notes": ["A learned potential took the relaxation's first steps, and DFT finished it. No distortion of lower symmetry was looked for, except any that an order of spins or orbitals brings, so the crystal may be unstable against one.", "The values with spin–orbit coupling rest on a further run, with no atom moved and the spins started along c. All the others leave it out.", "The hull is built from a list of measured and predicted phases of these elements, in the same method. Most of those were relaxed by a learned potential and then loosely by DFT, which in a few left the potential's cell as it was.", "The energies of the metals with a U, and of O₂, F₂ and Cl₂, each have a shift that is fitted to measured formation enthalpies.", "A label such as O1 counts that element's sites, in the structure's order.", "Our list of phases has no other structure of this formula, so none was compared.", "Actinium has no stable isotope, so this crystal is radioactive.", "In our tests on oxides, the gap in r²SCAN with a U missed measured ones by 0.5 eV on average, and was about as often too wide as too narrow.", "r²SCAN+U can choose the wrong magnetic order, or give one to a crystal that really has none."], "caution": "Some of these results are doubtful; see the notes after them.", "values": {"formation_energy_eV_per_atom": -2.83, "energy_above_hull_meV_per_atom": 3, "band_gap_eV": 2.2, "gap_is_direct": false, "least_direct_gap_eV": 2.35, "density_g_per_cm3": 8.65, "volume_Å3_per_atom": 13.92, "magnetic_order": "antiferromagnetic", "kind_of_order_is_decided_in_this_method": true, "net_moment_μB_per_formula_unit": 0.0, "formation_energy_with_spin_orbit_eV_per_atom": -2.824, "band_gap_with_spin_orbit_eV": 2.2, "dimensions_of_bonding": 3, "is_polar": false, "nearest_neighbours_Å": {"Sn–O": 2.06, "Fe–O": 2.07, "Ac–O": 2.53}, "neighbours": {"Fe": "6 O (2 at 2.07, 2 at 2.19 and 2 at 2.20 Å) [FeO₆ octahedron]", "Ac": "10 O (8 at 2.53 to 2.87 and 2 at 3.33 to 3.34 Å) [2 more O at 3.51 to 3.52 Å]", "Sn": "6 O (2 at 2.06, 2 at 2.07 and 2 at 2.08 Å) [SnO₆ octahedron]", "O1": "1 Sn at 2.06 Å, 1 Fe at 2.20 Å (Sn–O–Fe 155°) and 3 Ac (1 at 2.53, 1 at 2.76 and 1 at 2.87 Å)", "O2": "1 Sn at 2.07 Å, 1 Fe at 2.19 Å (Sn–O–Fe 155°) and 3 Ac (1 at 2.54, 1 at 2.79 and 1 at 2.86 Å)", "O3": "1 Fe at 2.07 Å, 1 Sn at 2.08 Å (Fe–O–Sn 154°) and 4 Ac (2 at 2.53 to 2.66 and 2 at 3.33 to 3.34 Å)"}, "shortest_distances_of_other_pairs_Å": {"Fe–Ac": 3.38, "Ac–Sn": 3.39}, "lowest_mixture_of_other_formulas": [{"formula": "AcFeO3", "space_group": "R-3c", "share_of_atoms": 0.5, "formation_energy_eV_per_atom": -2.849, "structure_is_by_analogy": true}, {"formula": "Ac2Sn2O7", "space_group": "Fd-3m", "share_of_atoms": 0.412, "formation_energy_eV_per_atom": -2.855, "structure_is_by_analogy": true}, {"formula": "Ac2O3", "space_group": "P-3m1", "share_of_atoms": 0.062, "formation_energy_eV_per_atom": -3.688, "structure_is_from": "the Materials Project"}, {"formula": "Sn", "share_of_atoms": 0.025}], "energy_above_that_mixture_meV_per_atom": 3}, "structure": {"cell": {"a": 5.836, "b": 5.902, "c": 9.951, "beta": 125.71}, "sites": [["Fe", "2a", 0, 0, 0], ["Ac", "4e", 0.2413, 0.04, 0.7497], ["Sn", "2d", 0.5, 0, 0.5], ["O", "4e", 0.1774, 0.2035, 0.4578], ["O", "4e", 0.2574, 0.7177, 0.4593], ["O", "4e", 0.3277, 0.0177, 0.2494]], "relaxed_in": "r²SCAN+U (U = 2.5 eV on Fe)", "before_relaxation": {"source": "a calculated one from the Alexandria database", "space_group": "P2_1/c", "cell": {"a": 5.855, "b": 5.987, "c": 10.015, "beta": 125.34}, "sites": [["Fe", "2a", 0, 0, 0], ["Ac", "4e", 0.2387, 0.0478, 0.7496], ["Sn", "2d", 0.5, 0, 0.5], ["O", "4e", 0.1685, 0.199, 0.4545], ["O", "4e", 0.2578, 0.713, 0.4558], ["O", "4e", 0.3353, 0.0232, 0.2497]]}}, "notes_on_the_results": {"notes": ["Through its 6 O, Fe shares faces with 4 Ac, edges with 4 Ac, and corners with 6 Sn. Through its 10 O, Ac shares faces with 2 Fe, 2 Ac and 2 Sn, edges with 2 Fe, 4 Ac and 2 Sn, and corners with 8 Ac. Through its 6 O, Sn shares faces with 4 Ac, edges with 4 Ac, and corners with 6 Fe.", "The formation energy is relative to Fe's fitted energy, fcc Ac, grey Sn and O₂'s fitted energy.", "Occupations of the d shells' natural orbitals, out of 1 for each spin, with U = 2.5 eV on Fe: Fe, majority 1.00 × 2, 0.99 × 3 and minority 0.97, 0.13, 0.08, 0.04 × 2.", "The electrons with a U may settle in several states, and this is the lowest that a search found in this cell.", "The band gap is indirect, from the zone-boundary point k = (0.5, 0.5, −0.5) to Γ. The least direct gap lies at Γ. Here k is in the reciprocal axes of the conventional cell."]}, "run_times": {"relaxation_and_ground_state": ["The learned potential PET-OMat, first guess at the structure, which DFT may not use (20 atoms): 8 s on 4 vCPUs (AMD EPYC).", "r²SCAN+U single point, 11 runs (20 atoms): from 23 s (24 k-points, light settings) to 4.7 min (36 k-points, spin-polarised) on 4 vCPUs (Intel Xeon), summing to 21 min.", "r²SCAN+U single point, 8 runs (spin-polarised): from 39 s (40 atoms, 12 k-points, light settings) to 3.9 min (20 atoms, 150 k-points) on 16 vCPUs, summing to 10 min.", "r²SCAN+U search for the lowest filling of the orbitals, 2 runs (20 atoms, 8 k-points, spin-polarised, light settings): 81 s to 4.0 min each on 4 vCPUs (Intel Xeon).", "r²SCAN+U relaxation (20 atoms, 36 k-points, spin-polarised, 10 steps): 3.6 min on 16 vCPUs (Intel Xeon).", "r²SCAN+U single point with band energies, 3 runs (20 atoms, spin-polarised): from 30 s (24 k-points, bands at 13 k-points) to 2.4 min (150 k-points, bands at 29 k-points) on 16 vCPUs (Intel Xeon), summing to 5.2 min.", "r²SCAN+U+SOC single point with band energies (20 atoms, 24 k-points, bands at 13 k-points): 5.4 min on 16 vCPUs (Intel Xeon).", "Together these used 8.3 vCPU-hours."]}}